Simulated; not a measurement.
{"property": "core-level binding energies and their shifts (XPS)", "surface": "hydroxylated monoclinic ZrO₂(-111), with 4.5 bridging OH per nm²", "species": "CO2 (carbon dioxide), adsorbed whole. 2 of its O are each bonded to 1 Zr of the surface; its C is bonded to 1 O and 1 Zr of the surface. Within the slab 1 Zr–O bond opened.", "structure_from": "r²SCAN+rVV10 in our DFT code relaxed it, after a search with a learned potential. It's the lowest structure found in which the adsorbate stays whole, and its reactions, which may lead lower, weren't searched for. In that functional it lies at -1.16 eV from the clean slab and the free adsorbate.", "series": ["Core levels after adsorption of oxidants on hydroxylated monoclinic ZrO₂(-111), with 4.5 bridging OH per nm², changing the oxidant", "Core levels after adsorption of CO2 on hydroxylated crystalline oxides, changing the oxide", "Core levels after adsorption of CO2 on monoclinic ZrO₂(-111), changing how the surface is ended"], "slab": "The slab was cut from the bulk crystal, with 3 trilayers, of which the lowest is held. Water was split on it, at places that were sought with the learned potential PET-MAD and ranked in r²SCAN+rVV10. Its back has the same ending, which is held too. Here its cell has 12 H, 80 O, 36 Zr and C in all, on 1.33 nm², which makes 0.75 of the added species per nm². Every OH bridges two Zr, whereas half of those on the like face of HfO₂ are terminal, so the two differ in their sites as well as their cation.", "definition": "A binding energy is the energy that takes one electron out of that atom's core shell, with the other electrons relaxed and the nuclei held, as in the main line of an X-ray photoelectron spectrum (XPS). It counts from the clean face's vacuum level, with the substrate's own lines held where they are on the clean face, as spectra are aligned in practice. A measured spectrum counts from the sample's Fermi level, and so lies several eV lower, so it's the distances between the lines here, the substrate's included, that compare with one. A shift is this line less the other, so that a positive one is a higher binding energy. Its initial-state part is the change in the depth of the shell's Kohn–Sham level without a hole, and its final-state part is the rest, which is negative where the hole is better screened. Satellites, multiplets and vibrations are left out.", "method": "Plane-wave PAW DFT in VASP 6.6.1, in r²SCAN, HSE06 and PBEsol, all on that one structure, with a cutoff of 450 eV, real-space projectors, Gaussian smearing of 0.05 eV, the Γ point, and the Coulomb kernel cut off across the vacuum. The PAW files are H, O, Zr_sv and C. Each energy is the difference of two self-consistent total energies, with and without the hole (ΔSCF). The hole is spherical and has no spin, and the rest of the core is frozen. The runs have no spin. The electron leaves the slab. Our own classical correction turns the thin slab, with a hole in every cell, into a thick solid with one hole. It treats the hole as a charge in a layered dielectric (after Komsa and Pasquarello, Phys. Rev. Lett. 110, 095505, 2013), whose permittivity is the slab's own answer to a field in r²SCAN. With a hole the bands' fillings are held, with few or no empty bands, so VASP's warnings of too few bands and of their order are expected. The energy is minimised until a step gains under 3 meV, or for at most 16 steps (twice, if those still gain over 30), in PBEsol from the ground state's orbitals, and then in each other functional from the last one's. That aims at the state which grows out of the ground state, though where the hole pulls an empty level down, electrons can drift into it. Charges are Bader's, from critic2, and count the hole's own. They're only a rough guide to a shift, since a hole makes its atom's basin swell, and the border between two atoms of one element moves easily. So a species' gain of Bader electrons overstates what the hole draws from the slab, most of all where its atom is bonded to the surface. A bond here is a distance within about 0.4 Å of the sum of two covalent radii.", "scale": "The calculation gives only differences, so each functional is made to match one measured line of each element, which no shift depends on: O 1s at 539.9 eV in H2O gas (as given by Ozaki et al., 2016); C 1s at 290.84 eV in CH4 gas (as given by Wang and Chong, 2025); Zr 3d5/2 at 178.8 eV from the Fermi level in zirconium (as given by the X-Ray Data Booklet), with HSE06 made to match r²SCAN on ZrCl4 gas instead. ", "known_errors": "Our lab check was on OH, water and small molecules on oxides, half of them on TiO₂. r²SCAN missed 14 measured shifts between two lines of one element in one sample by 0.30 eV on average, or 11% of their mean size (HSE06 by 0.31 eV and PBEsol by 0.29 eV), and by 1.1 at most, and had the right sign in 14 of the 14 of 0.2 eV or more. It missed 4 distances between lines of unlike elements by 0.34 eV on average, or 0.16% (HSE06 by 0.26 eV and PBEsol by 0.53 eV), and by 0.5 at most. That met our own marks. It had no case like this one, with such a species on this sort of substrate, so these values' errors may be larger. A transition metal's own line in a compound is less sure: r²SCAN missed 6 measured shifts of Ti, Cr, Fe and Co between gases by 0.45 eV on average, or 18% (HSE06 by 0.30 eV). The scale of Zr is set in a metallic crystal, and carries over to other materials less well. On such scales r²SCAN's binding energies of gases were off from measurements by -0.1 to +0.1 eV for Sn, -1.2 to -0.3 eV for Ti, -1.1 to -0.3 eV for Cr, +0.3 to +0.4 eV for Fe and +0.2 to +0.9 eV for Co (at most 0.3%), and no other element was tested. A distance between such a line and another element's has that error too, and shifts between like compounds should be surer. On the molecules by which we chose the PAW files, r²SCAN's shifts differed on average from those of all-electron PySCF, whose whole core relaxes, by 0.03 eV for O (2%; 8 molecules; 0.05 eV in the final-state part alone), 0.05 eV for C (1%; 10 molecules; 0.03 eV in the final-state part alone) and 0.05 eV for Zr (2%; 4 molecules; 0.05 eV in the final-state part alone). In tests on a few insulators and semiconductors, a line moved by 0.03 eV on average and 0.16 at most with the holes twice as far apart, at the same coverage (21 holes, in PBEsol); by 0.03 eV on average and 0.10 at most with a thicker slab (9 holes, in PBEsol); by 0.01 eV on average and 0.08 at most with a finer k-mesh (15 holes, in PBEsol); by 0.03 eV on average and 0.13 at most with a cutoff of 600 eV and exact projectors (9 holes, in r²SCAN). Between our thin slabs of one compound, the distance of the substrate's own lines from each other varies by up to about 0.4 eV (0.7 in SrTiO₃). No shift of a surface species from a free molecule was checked against measurements, and such a one also has the error of the face's vacuum level. The lines are for this coverage, and include the field of the species in the other cells. In three PBEsol tests outside metals, a quarter of the coverage moved a line by 0.14 to 0.37 eV, or 14 to 27% of the species' change to the vacuum level. A line also depends on its structure: bonds 0.02 Å shorter moved one molecule's Hf 4f by 0.22 eV.", "substrate": {"about": "Its own lines are of a hole on one atom near the clean slab's middle, which is only 5 Å under its outermost atoms, moved by their initial-state shifts to the mean of that element's atoms there.", "binding_energy_eV": {"Zr 3d5/2": {"r²SCAN": 186.1, "HSE06": 186.12, "PBEsol": 185.78}, "O 1s": {"r²SCAN": 534.66, "HSE06": 534.63, "PBEsol": 534.83}}, "standard_deviation_of_those_atoms'_levels_in_r²SCAN_eV": {"Zr": 0.05, "O": 0.22}, "electronic_permittivity_in_the_slab's_middle_in_r²SCAN": 4.9, "change_of_the_vacuum_level_from_the_clean_face's_in_r²SCAN_eV": 0.39}, "lines": [{"line": "O 1s", "atom": "O1", "which_is": "O in CO2, bonded to C, and to Zr of the surface", "atoms_like_it_with_itself": 2, "bond_lengths_ang": {"C": [1.24], "surface Zr": [2.41]}, "height_over_the_clean_face's_outermost_heavy_atom_ang": 0.6, "binding_energy_eV": {"r²SCAN": 536.57, "HSE06": 536.57, "PBEsol": 536.59}, "shifts": [{"from": "the substrate's own line", "eV": {"r²SCAN": 1.91, "HSE06": 1.94, "PBEsol": 1.76}, "initial-state_part_in_r²SCAN_eV": 0.71, "final-state_part_in_r²SCAN_eV": 1.2}, {"from": "free CO2's O bonded to C", "eV": {"r²SCAN": -4.87, "HSE06": -4.85, "PBEsol": -4.84}, "initial-state_part_in_r²SCAN_eV": -2.24, "final-state_part_in_r²SCAN_eV": -2.63}], "in_r²SCAN": {"bader_charge_without_and_with_the_hole_e": [-1.25, -0.71], "species'_gain_of_bader_electrons_with_the_hole": 0.34, "range_of_the_like_atoms'_initial-state_shifts_from_this_one_eV": [0.0, 0.14], "correction_for_the_hole's_images_already_included_eV": 2.4}}, {"line": "C 1s", "atom": "C2", "which_is": "C in CO2, bonded to 2 O, and to O and Zr of the surface", "atoms_like_it_with_itself": 1, "bond_lengths_ang": {"O": [1.24, 1.27], "surface O": [1.36], "surface Zr": [2.66]}, "height_over_the_clean_face's_outermost_heavy_atom_ang": 0.2, "doubt": "Its energy was slow to settle, probably as electrons drifted into a level that the hole pulls down. So every functional's value may include some or all of that transfer, and a measured line may be split, or lie higher. ", "binding_energy_eV": {"r²SCAN": 294.39, "HSE06": 294.71, "PBEsol": 294.18}, "shifts": [{"from": "free CO2's C bonded to 2 O", "eV": {"r²SCAN": -3.23, "HSE06": -3.2, "PBEsol": -3.2}, "initial-state_part_in_r²SCAN_eV": -0.3, "final-state_part_in_r²SCAN_eV": -2.93}], "in_r²SCAN": {"bader_charge_without_and_with_the_hole_e": [2.27, 0.93], "species'_gain_of_bader_electrons_with_the_hole": 0.84, "correction_for_the_hole's_images_already_included_eV": 2.37}}, {"line": "Zr 3d5/2", "atom": "Zr3", "which_is": "surface Zr bonded to 6 O, and to O and C of the species", "atoms_like_it_with_itself": 1, "bond_lengths_ang": {"O": [2.05, 2.05, 2.13, 2.21, 2.23, 2.3], "species O": [2.28], "species C": [2.66]}, "height_over_the_clean_face's_outermost_heavy_atom_ang": -1.3, "binding_energy_eV": {"r²SCAN": 186.5, "HSE06": 186.56, "PBEsol": 186.16}, "shifts": [{"from": "the substrate's own line", "eV": {"r²SCAN": 0.4, "HSE06": 0.44, "PBEsol": 0.38}, "initial-state_part_in_r²SCAN_eV": 0.27, "final-state_part_in_r²SCAN_eV": 0.13}], "in_r²SCAN": {"bader_charge_without_and_with_the_hole_e": [2.66, 2.7], "correction_for_the_hole's_images_already_included_eV": 2.2}}, {"line": "O 1s", "atom": "O4", "which_is": "surface O bonded to 3 Zr, and to C of the species", "atoms_like_it_with_itself": 1, "bond_lengths_ang": {"Zr": [2.25, 2.3, 2.39], "species C": [1.36]}, "height_over_the_clean_face's_outermost_heavy_atom_ang": -1.2, "binding_energy_eV": {"r²SCAN": 536.76, "HSE06": 536.83, "PBEsol": 536.82}, "shifts": [{"from": "the substrate's own line", "eV": {"r²SCAN": 2.1, "HSE06": 2.2, "PBEsol": 1.99}, "initial-state_part_in_r²SCAN_eV": 1.29, "final-state_part_in_r²SCAN_eV": 0.81}], "in_r²SCAN": {"bader_charge_without_and_with_the_hole_e": [-1.3, -0.78], "correction_for_the_hole's_images_already_included_eV": 2.28}}, {"line": "Zr 3d5/2", "atom": "Zr5", "which_is": "surface Zr bonded to 6 O, and to O of the species", "atoms_like_it_with_itself": 1, "bond_lengths_ang": {"O": [2.02, 2.05, 2.1, 2.1, 2.25, 2.33], "species O": [2.41]}, "height_over_the_clean_face's_outermost_heavy_atom_ang": -1.6, "binding_energy_eV": {"r²SCAN": 186.18, "HSE06": 186.21, "PBEsol": 185.86}, "shifts": [{"from": "the substrate's own line", "eV": {"r²SCAN": 0.08, "HSE06": 0.09, "PBEsol": 0.07}, "initial-state_part_in_r²SCAN_eV": -0.07, "final-state_part_in_r²SCAN_eV": 0.15}], "in_r²SCAN": {"bader_charge_without_and_with_the_hole_e": [2.65, 2.71], "correction_for_the_hole's_images_already_included_eV": 2.17}}, {"line": "O 1s", "atom": "O6", "which_is": "surface O bonded to H and Zr", "atoms_like_it_with_itself": 1, "bond_lengths_ang": {"H": [0.96], "Zr": [2.02]}, "hydrogen_bonds": ["accepted from O, 1.97 Å from the H"], "height_over_the_clean_face's_outermost_heavy_atom_ang": 0.3, "binding_energy_eV": {"r²SCAN": 535.54, "HSE06": 535.49, "PBEsol": 535.61}, "shifts": [{"from": "the substrate's own line", "eV": {"r²SCAN": 0.88, "HSE06": 0.86, "PBEsol": 0.78}, "initial-state_part_in_r²SCAN_eV": -0.23, "final-state_part_in_r²SCAN_eV": 1.11}], "in_r²SCAN": {"bader_charge_without_and_with_the_hole_e": [-1.33, -0.81], "correction_for_the_hole's_images_already_included_eV": 2.39}}], "agreement_of_the_functionals": {"shifts_whose_sign_they_agree_on": 6, "shifts_whose_sign_they_disagree_on": 0, "other_shifts_within_0.1_eV_of_zero_in_one_or_more": 1, "their_mean_span": "0.09 eV, or 5% of the shifts' mean size"}, "clean_face's_top_atoms'_binding_energies_in_r²SCAN_eV": ["O bonded to H and 2 Zr, 0.0 Å deep: 535.68", "O bonded to H and 2 Zr, 0.3 Å deep: 536.22", "Zr bonded to 7 O, 1.2 Å deep: 186.55", "O bonded to 3 Zr, 1.2 Å deep: 534.07", "Zr bonded to 6 O, 1.7 Å deep: 185.88", "O bonded to 4 Zr, 2.6 Å deep: 534.58", "Zr bonded to 7 O, 2.0 Å deep: 186.24", "O bonded to 3 Zr, 1.8 Å deep: 534.34", "O bonded to 3 Zr, 2.8 Å deep: 534.17"], "structure": {"about": "In Å, with z along the outward normal. The atoms with lines are numbered, and the rest of the species and the slab's nearest atoms follow.", "cell_ang": [[11.97, 0.0, 0.0], [-4.981, 11.115, 0.0], [0.0, 0.0, 22.0]], "atoms": ["O1 0.00 0.00 0.00", "C2 -0.21 1.13 -0.47", "Zr3 0.44 3.28 -1.90", "O4 -0.46 1.17 -1.81", "Zr5 -0.08 -1.01 -2.19", "O6 -2.88 1.07 -0.35", "O -0.18 2.29 0.06", "H -2.39 1.23 0.45", "H -3.74 -0.69 -0.53", "O -0.14 -1.28 -4.19", "Zr -2.77 1.57 -2.31", "O 1.43 2.40 -3.47", "O 1.81 4.81 -1.88", "O -1.39 -2.45 -1.54", "O 1.88 -0.29 -2.38", "O 1.12 -2.71 -1.88", "O -0.70 5.03 -1.52", "O 2.19 2.24 -1.02", "O -1.43 3.17 -3.10", "O -2.19 -0.39 -2.95", "H 2.26 2.10 -0.08", "O -4.70 0.97 -2.30", "O -4.27 -1.41 -0.93", "O -3.79 3.41 -2.13", "Zr 0.56 6.56 -2.27", "Zr 3.06 -2.07 -2.33", "Zr -0.41 -4.34 -1.86", "O -0.59 1.28 -5.20", "Zr -3.20 -2.36 -2.62", "Zr 3.17 1.31 -2.65", "Zr -1.90 -0.30 -5.06"]}, "run_times": ["the ground state of a slab in VASP, in PBEsol and then r²SCAN and then HSE06, with its answer to a field (129 atoms): 3,106 s on 16 vCPUs (AMD EPYC).", "a core hole of a slab in VASP, in PBEsol and then r²SCAN and then HSE06, 6 runs (129 atoms): 1,393 to 2,339 s each on 16 vCPUs (AMD EPYC, Intel Xeon)."]}